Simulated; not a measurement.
{"formula": "Sc5Mg2Ir2Pd", "space_group": "P4/mbm", "property": "optical response and colour of a metal", "method": {"name": "r²SCAN", "program": "dft", "known_error": "In our tests on 21 metals, its reflectance near 633 nm missed the measured one by 4 percentage points in the median, but by 19 to 28 in copper, TiN and AuAl₂, and in an earlier test by 38 in VN."}, "notes": ["The spectrum is that of independent particles, without local fields or spin–orbit coupling. The free electrons' damping isn't calculated, but taken as 0.1 eV. The transitions between bands are smeared by 0.1 eV, and their lifetimes, which would smooth peaks and dips, are left out.", "A reflectance is a flat surface's at normal incidence, and the colour is that of its mirror reflection in daylight. They and ε are means over polarisations. The film is free-standing and has that mean ε, and the sunlight is AM1.5G. The sphere is far smaller than the wavelength, and a value for a range is a mean over photon energy.", "The lowest plasmon is taken as the first energy at which ε₁ rises through zero with an ε₂ under 2, or under 5 if that zero is sharp. The strongest peak of energy loss can lie far higher. Over 8 eV ε₁ often grazes zero, so the plasmon can be many eV wide, and another zero could have counted. Its energy hasn't been tested against measurement."], "values": {"unscreened_plasma_energy_of_free_electrons_eV": 2.63, "least_unscreened_plasma_energy_over_polarisations_eV": 2.0, "polarisation_of_plasmon_and_onset": "along c", "lowest_plasmon_eV": 12.26, "interband_onset_eV": null, "reflectance_percent": {"450 nm": 45, "550 nm": 51, "633 nm": 57, "650 nm": 58}, "permittivity_at_633_nm": {"ε1": -5.0, "ε2": 15}, "interband_ε2": {"0.5 eV": 66, "0.75 eV": 49, "1 eV": 34, "1.25 eV": 27, "1.5 eV": 27, "2 eV": 14, "3 eV": 11, "5 eV": 8.6}, "plasmonic_quality_−ε1/ε2_at_633_nm": 0.33, "colour_CIELAB": {"L*": 77, "a*": 2, "b*": 6, "C*": 7}, "sunlight_absorbed_by_an_opaque_piece_percent": 42, "daylight_through_a_10_nm_film_percent": 32, "width_of_hyperbolic_range_eV": 0.0, "absorption_of_a_small_sphere_in_water_um2_per_um3": {"400 to 700 nm": 20, "700 to 1350 nm": 5.4}, "mean_interband_ε2_from_800_to_2500_nm": 38}, "structure": {"cell": {"a": 11.064, "c": 3.382}, "sites": [["Sc", "2c", 0, 0.5, 0.5], ["Sc", "8j", 0.069, 0.1981, 0.5], ["Mg", "4g", 0.1761, 0.6761, 0], ["Ir", "4g", 0.3654, 0.8654, 0], ["Pd", "2a", 0, 0, 0]], "relaxed_in": "r²SCAN", "starting_structure": "a calculated one from the Alexandria database"}, "ground_state": {"method": "r²SCAN", "program": "dft", "energy_above_hull_meV_per_atom": 87, "magnetic_order": "none"}, "notes_on_the_results": {"notes": ["The free electrons' plasma energy is 2.63 eV (2.0 across c and 3.6 along c). The plasmon is given for light polarised along c, where the crystal conducts best. That polarisation's ε₁ first rises through zero at 2.30 eV, but with an ε₂ of 12 that is too damped to count as a plasmon. The lowest zero that is sharp, or has little loss, is the plasmon at 12.26 eV.", "For light polarised along c, the ε₂ of the transitions between bands is already over 1 at 0.3 eV, the lowest energy that is looked at, so no onset is given. A clear window, in which it stays under 1 just above the plasmon, is looked for only where the plasmon lies under 5 eV.", "At 633 nm, depending on the polarisation, it reflects 56% across c and 58% along c, a contrast of 2 points.", "The absorption of a small sphere of it in water has no strong, clear peak between 0.5 and 5 eV, but rises to 58 μm² per μm³ by 5 eV. The sphere's plasmon needs ε₁ near −3.5 and a small ε₂.", "From 2.31 eV to 3.09 eV, ε₁ is negative for one polarisation and positive for another, and that is the widest of several such stretches. But to count as hyperbolic it has to be larger in size than ε₂ in both, and no such range is 0.05 eV wide. Within that stretch it comes nearest at 2.58 eV, where ε is −1.1 + 11i across c and 1.2 + 12i along c."]}, "run_times": {"this_property": ["r²SCAN single point with independent-particle optics (20 atoms, 144 k-points, 72-point k-mesh for the optics, 329 bands, k·p interpolation between the k-points): 4.6 min on 4 vCPUs (Intel Xeon)."]}}